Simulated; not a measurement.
{"series": "Permittivity and gap: a (hkl) superlattice of rutile TiO₂ and SnO₂, with 1 and 3 planes of cations in turn, stress-free", "what_changes": "the layers' plane", "about": "These values are gathered from the members' own records, and the series may have further members that aren't given here. A pair of members is compared in the methods that have both. The methods disagree on it if two put it in opposite orders, each by more than any stated margin, and it's otherwise too close to tell if one is within that margin. Signs are counted likewise. A percentage is null where the mean size is within the margin. Agreement between methods doesn't show that they're right.", "quantities": [{"quantity": "1000 over the static permittivity normal to the layers", "methods_and_checks": ["DFT in VASP at 0 K, in small ordered cells, from structures that the learned potential PET-MAD proposed. Each functional has its own relaxations. A ferroelectric cell's permittivity is that of one frozen domain. So a dopant or strain that makes it more polar can lower it here, and yet raise it at room temperature, by bringing the Curie point nearer. No such permittivity has a check against measurements. Of the checks against measurements that bear on such cells, r²SCAN+rVV10 passed 1 and missed 2, as the members' records say. None was of a superlattice. Undoped rutile TiO₂ is much too soft here. Its permittivity in r²SCAN+rVV10 is about 270 along a and 440 along c, against a measured 90 and 167 at room temperature, and 115 and 251 at 4 K (Samara and Peercy). So it probably turns polar too readily with strain or dopants. In PBEsol even the stress-free crystal distorts, by its vibration at (½, ½, ¼), which the real one doesn't."], "members": [{"member": "(001)", "r²SCAN+rVV10": 53.4, "PBEsol": 50.3, "LDA": 53.8}, {"member": "(100)", "note": "By formal charges, its ions' shifts give a polarisation in µC/cm² of 8.3 in r²SCAN+rVV10, 9.4 in PBEsol and 8.1 in the LDA.", "r²SCAN+rVV10": 66.3, "PBEsol": 61.8, "LDA": 64.3}, {"member": "(101)", "note": "By formal charges, its ions' shifts give a polarisation in µC/cm² of 6.6 in r²SCAN+rVV10, 7.5 in PBEsol and 6.2 in the LDA.", "r²SCAN+rVV10": 68.8, "PBEsol": 65.1, "LDA": 67.5}, {"member": "(110)", "note": "By formal charges, its ions' shifts give a polarisation in µC/cm² of 9.4 in r²SCAN+rVV10, 9.9 in PBEsol and 9.7 in the LDA.", "r²SCAN+rVV10": 63.4, "PBEsol": 58.4, "LDA": 60.9}], "agreement": {"margin": 0.6, "all methods": {"on_each_member's_sign": {"agree": 4, "disagree": 0}, "on_each_pair's_order": {"agree": 6, "disagree": 0}}, "PBEsol against r²SCAN+rVV10": {"on_each_member's_sign": {"agree": 4, "disagree": 0}, "on_each_pair's_order": {"agree": 6, "disagree": 0}, "mean_difference": -4.08, "mean_absolute_difference_as_percent_of_the_mean_size": 6.5, "mean_absolute_difference_in_changes_between_members_as_percent_of_their_mean_size": 13.2}, "LDA against r²SCAN+rVV10": {"on_each_member's_sign": {"agree": 4, "disagree": 0}, "on_each_pair's_order": {"agree": 6, "disagree": 0}, "mean_difference": -1.35, "mean_absolute_difference_as_percent_of_the_mean_size": 2.5, "mean_absolute_difference_in_changes_between_members_as_percent_of_their_mean_size": 19.1}}}, {"quantity": "1000 over the mean static permittivity", "methods_and_checks": ["DFT in VASP at 0 K, in small ordered cells, from structures that the learned potential PET-MAD proposed. Each functional has its own relaxations. A ferroelectric cell's permittivity is that of one frozen domain. So a dopant or strain that makes it more polar can lower it here, and yet raise it at room temperature, by bringing the Curie point nearer. No such permittivity has a check against measurements. Of the checks against measurements that bear on such cells, r²SCAN+rVV10 passed 1 and missed 2, as the members' records say. None was of a superlattice. Undoped rutile TiO₂ is much too soft here. Its permittivity in r²SCAN+rVV10 is about 270 along a and 440 along c, against a measured 90 and 167 at room temperature, and 115 and 251 at 4 K (Samara and Peercy). So it probably turns polar too readily with strain or dopants. In PBEsol even the stress-free crystal distorts, by its vibration at (½, ½, ¼), which the real one doesn't."], "members": [{"member": "(001)", "r²SCAN+rVV10": 50.2, "PBEsol": 45.9, "LDA": 49.8}, {"member": "(100)", "note": "By formal charges, its ions' shifts give a polarisation in µC/cm² of 8.3 in r²SCAN+rVV10, 9.4 in PBEsol and 8.1 in the LDA.", "r²SCAN+rVV10": 57.6, "PBEsol": 57.7, "LDA": 55.5}, {"member": "(101)", "note": "By formal charges, its ions' shifts give a polarisation in µC/cm² of 6.6 in r²SCAN+rVV10, 7.5 in PBEsol and 6.2 in the LDA.", "r²SCAN+rVV10": 41.4, "PBEsol": 45.1, "LDA": 38.9}, {"member": "(110)", "note": "By formal charges, its ions' shifts give a polarisation in µC/cm² of 9.4 in r²SCAN+rVV10, 9.9 in PBEsol and 9.7 in the LDA.", "r²SCAN+rVV10": 36.2, "PBEsol": 38.1, "LDA": 35.0}], "agreement": {"margin": 0.6, "all methods": {"on_each_member's_sign": {"agree": 4, "disagree": 0}, "on_each_pair's_order": {"agree": 6, "disagree": 0}}, "PBEsol against r²SCAN+rVV10": {"on_each_member's_sign": {"agree": 4, "disagree": 0}, "on_each_pair's_order": {"agree": 6, "disagree": 0}, "mean_difference": 0.35, "mean_absolute_difference_as_percent_of_the_mean_size": 5.4, "mean_absolute_difference_in_changes_between_members_as_percent_of_their_mean_size": 35.3}, "LDA against r²SCAN+rVV10": {"on_each_member's_sign": {"agree": 4, "disagree": 0}, "on_each_pair's_order": {"agree": 6, "disagree": 0}, "mean_difference": -1.55, "mean_absolute_difference_as_percent_of_the_mean_size": 3.3, "mean_absolute_difference_in_changes_between_members_as_percent_of_their_mean_size": 9.9}}}, {"quantity": "the permittivity between fields of ±1 MV/cm normal to the layers", "methods_and_checks": ["DFT in VASP at 0 K, in small ordered cells, from structures that the learned potential PET-MAD proposed. Each functional has its own relaxations. Of the checks against measurements that bear on such cells, r²SCAN+rVV10 passed none and missed 1, as the members' records say. None was of a superlattice."], "members": [{"member": "(001)", "r²SCAN+rVV10": 18.7, "PBEsol": 19.9, "LDA": 18.6}, {"member": "(100)", "r²SCAN+rVV10": 15.1, "PBEsol": 16.2, "LDA": 15.6}, {"member": "(101)", "r²SCAN+rVV10": 14.5, "PBEsol": 15.4, "LDA": 14.8}, {"member": "(110)", "r²SCAN+rVV10": 15.7, "PBEsol": 17.1, "LDA": 16.3}], "agreement": {"margin": 0.6, "all methods": {"on_each_member's_sign": {"agree": 4, "disagree": 0}, "on_each_pair's_order": {"agree": 4, "disagree": 0, "too_close_to_tell": 2}}, "PBEsol against r²SCAN+rVV10": {"on_each_member's_sign": {"agree": 4, "disagree": 0}, "on_each_pair's_order": {"agree": 4, "disagree": 0, "too_close_to_tell": 2}, "mean_difference": 1.15, "mean_absolute_difference_as_percent_of_the_mean_size": 7.2, "mean_absolute_difference_in_changes_between_members_as_percent_of_their_mean_size": 12.1}, "LDA against r²SCAN+rVV10": {"on_each_member's_sign": {"agree": 4, "disagree": 0}, "on_each_pair's_order": {"agree": 4, "disagree": 0, "too_close_to_tell": 2}, "mean_difference": 0.325, "mean_absolute_difference_as_percent_of_the_mean_size": 2.3, "mean_absolute_difference_in_changes_between_members_as_percent_of_their_mean_size": 17.4}}}, {"quantity": "the gap, in eV", "methods_and_checks": ["DFT in VASP at 0 K, in small ordered cells, from structures that the learned potential PET-MAD proposed. Each functional has its own relaxations, but for the hybrids and any G₀W₀, which are on the r²SCAN+rVV10 structures. Of the checks against measurements that bear on such cells, HSE06 passed 1 and missed none, as the members' records say. None was of a superlattice."], "members": [{"member": "(001)", "r²SCAN+rVV10": 2.41, "PBEsol": 1.82, "LDA": 1.85, "HSE06": 3.75, "dielectric-dependent hybrid": 3.9}, {"member": "(100)", "r²SCAN+rVV10": 2.35, "PBEsol": 1.66, "LDA": 1.82, "HSE06": 3.51, "dielectric-dependent hybrid": 3.74}, {"member": "(101)", "r²SCAN+rVV10": 2.38, "PBEsol": 1.62, "LDA": 1.82, "HSE06": 3.48, "dielectric-dependent hybrid": 3.68}, {"member": "(110)", "r²SCAN+rVV10": 2.21, "PBEsol": 1.43, "LDA": 1.67, "HSE06": 3.31, "dielectric-dependent hybrid": 3.55}], "agreement": {"margin": 0.02, "all methods": {"on_each_member's_sign": {"agree": 4, "disagree": 0}, "on_each_pair's_order": {"agree": 5, "disagree": 1}}, "PBEsol against r²SCAN+rVV10": {"on_each_member's_sign": {"agree": 4, "disagree": 0}, "on_each_pair's_order": {"agree": 5, "disagree": 1}, "mean_difference": -0.705, "mean_absolute_difference_as_percent_of_the_mean_size": 30.2, "mean_absolute_difference_in_changes_between_members_as_percent_of_their_mean_size": 101.6}, "LDA against r²SCAN+rVV10": {"on_each_member's_sign": {"agree": 4, "disagree": 0}, "on_each_pair's_order": {"agree": 5, "disagree": 0, "too_close_to_tell": 1}, "mean_difference": -0.547, "mean_absolute_difference_as_percent_of_the_mean_size": 23.4, "mean_absolute_difference_in_changes_between_members_as_percent_of_their_mean_size": 17.5}, "HSE06 against r²SCAN+rVV10": {"on_each_member's_sign": {"agree": 4, "disagree": 0}, "on_each_pair's_order": {"agree": 5, "disagree": 1}, "mean_difference": 1.17, "mean_absolute_difference_as_percent_of_the_mean_size": 50.3, "mean_absolute_difference_in_changes_between_members_as_percent_of_their_mean_size": 123.8}, "dielectric-dependent hybrid against r²SCAN+rVV10": {"on_each_member's_sign": {"agree": 4, "disagree": 0}, "on_each_pair's_order": {"agree": 5, "disagree": 1}, "mean_difference": 1.38, "mean_absolute_difference_as_percent_of_the_mean_size": 59.0, "mean_absolute_difference_in_changes_between_members_as_percent_of_their_mean_size": 98.4}}}]}